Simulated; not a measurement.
{"step": "Ge–H + HF → Ge–F + H₂", "site": "a dangling bond on Ge, backed by two Ge and one O", "place": "0.9 Å into the Ge from interface 1, Ge(001) under GeO₂", "stack": "GeO₂ on Ge(001)", "series": ["a molecule that takes the H off one passivated site (at H99, a dangling bond on Ge, backed by two Ge and one O) in a stack of GeO₂ on Ge(001), by the molecule", "the step X–H + HF → X–F + H₂ (X is the site's own atom), at the dangling bonds in a stack of GeO₂ on Ge(001)"], "model": "The clean cell has 193 atoms and is 11.4 × 11.4 Å in the plane. It repeats 18 Å of Ge and 11 Å of amorphous GeO₂, with no vacuum. In the plane the Ge has r²SCAN's lattice constant (a = 5.677 Å). The film is one small, fully bonded network of about 3.6 g/cm³, which stands in for the glass. The channel's atoms with one, two and three bonds to O number 4, 4 and 0 at interface 1, and 1, 4 and 3 at interface 2. The cell is one of 48 networks that were annealed by switching bonds under a model of springs, with six H atoms on chosen sorts of site. The learned potential PET-MAD relaxed the lowest, and r²SCAN chose among eight for a low energy, a clean gap, a small field in the channel and a usual density. The cell was aged until 47 anneals and pushes with PET-MAD proposed nothing that r²SCAN put 0.01 eV lower. r²SCAN then relaxed its atoms and its period. A real interface has many local structures, and this is only one.", "method": "Plane-wave PAW DFT in our DFT code, with waves that fade out about a cutoff of 510 eV and end at 561, the one k-point (¼, ¼, ¼) and 0.01 eV of Gaussian smearing. A model of springs sketched routes for this step, with its possible partners and the sides from which they meet. A learned potential followed those, and proposed 2 routes. The meta-GGA r²SCAN took a single point at each one's top, and relaxed the ends of each, with all atoms free in a fixed lattice. It ran a climbing-image nudged elastic band of five inner images on 2 of them, and the one with about the lowest top is given, with a preference for the named bonds and for low ends. The screened hybrid HSE06 then relaxed that route's ends and band again. The values in the double range-separated hybrid HISS are single points on HSE06's structures. The values in r²SCAN+rVV10 and the GGA RPBE are single points on r²SCAN's structures. The periodic images of each stage's fitted dipole are removed by this study's own model of layered dielectrics. Every functional's start, top and end were solved with a search for lower electronic states. This is one step at one site of one model, and another mechanism can be lower. The energies have no vibrations, tunnelling or temperature.", "known_errors": "Against 10 measured activation energies of H₂'s reaction with dangling bonds and of the H's loss, with zero-point terms, HSE06 was 0.35 eV off on average (16% of their size). That missed our marks, but beat predicting no change between like cases. The others' mean misses were: HISS 0.36 eV (17%), r²SCAN 0.39 eV (18%). At the Si and Ge of a channel, its barriers counted from H₂ in the gas were on average 0.33 eV too low (21%), and its energies to free an H atom 0.48 eV too high (18%). Some of the measured barriers count from H₂ dissolved in the oxide, which could move that first error by 0.1 eV (6%) either way. Those are all in Si, SiGe, SiC or SiO₂, and no other material's, passivant's or step's energy was checked. In 162 cases drawn at random, a wider search from another seed found a top over 0.1 eV lower in r²SCAN for 11, by up to 1.05 eV (65% of its barrier). In 124 cases, VASP's r²SCAN barrier on the same structures differed by 0.01 eV on average (0.9%). A site alone was relaxed once from the clean stack's structure, with no search for lower forms. ", "conventions": "The reaction energy is the end's less the start's. Each is this route's own local minimum, with the reactants or the products side by side, and their lowest form can lie well under it. Atoms keep their numbers in the clean stack, but for added ones and the site's own H, which follow those, and z runs across the layers. Each near atom is given in one periodic image, so a bond may cross the cell's edge. An IAO charge is an atom's charge in our DFT code's intrinsic atomic orbitals.", "bonds_in_HSE06": {"broken": ["Ge91–H194", "F195–H196"], "formed": ["Ge91–F195", "H194–H196"]}, "barrier_eV": {"HSE06": 1.74, "HISS": 1.95, "r²SCAN": 1.57, "r²SCAN+rVV10": 1.55, "RPBE": 1.35}, "reverse_barrier_eV": {"HSE06": 1.69, "HISS": 1.9, "r²SCAN": 1.65, "r²SCAN+rVV10": 1.64, "RPBE": 1.43}, "reaction_energy_eV": {"HSE06": 0.05, "HISS": 0.05, "r²SCAN": -0.08, "r²SCAN+rVV10": -0.09, "RPBE": -0.08}, "eV over the neutral passivated site alone and HF in the gas": {"start": {"HSE06": 0.03, "HISS": -0.02, "r²SCAN": -0.19, "r²SCAN+rVV10": -0.36, "RPBE": 0.43}, "top": {"HSE06": 1.77, "HISS": 1.93, "r²SCAN": 1.37, "r²SCAN+rVV10": 1.19, "RPBE": 1.78}, "end": {"HSE06": 0.08, "HISS": 0.03, "r²SCAN": -0.27, "r²SCAN+rVV10": -0.45, "RPBE": 0.35}}, "eV over the neutral passivated site alone and H₂ in the gas": {"start": {"HSE06": 0.18, "HISS": 0.14, "r²SCAN": 0.2, "r²SCAN+rVV10": 0.09, "RPBE": 0.55}, "top": {"HSE06": 1.92, "HISS": 2.09, "r²SCAN": 1.77, "r²SCAN+rVV10": 1.64, "RPBE": 1.9}, "end": {"HSE06": 0.23, "HISS": 0.19, "r²SCAN": 0.12, "r²SCAN+rVV10": 0.01, "RPBE": 0.47}}, "reaction_energy_between_the_separated_parts_eV": {"HSE06": -0.15, "HISS": -0.16, "r²SCAN": -0.39, "r²SCAN+rVV10": -0.45, "RPBE": -0.12}, "agreement_of_the_functionals": {"spread_of_the_barrier": "0.60 eV, or 34% of HSE06's barrier", "all_give_the_reaction_energy_one_sign": false}, "paths": {"HSE06": {"distance_along_it_angstrom": [0.0, 1.73, 3.42, 5.56, 8.65, 10.68, 10.98], "uncorrected_energy_eV": [0.0, 1.28, 1.74, 0.68, 0.31, 0.07, 0.05], "lengths_angstrom": {"Ge91–H194": [1.51, 1.67, 2.45, 3.36, 3.62, 2.9, 2.86], "Ge91–F195": [3.15, 2.9, 2.44, 1.74, 1.74, 1.73, 1.73], "H194–H196": [2.16, 1.04, 0.75, 0.74, 0.74, 0.74, 0.74], "F195–H196": [0.98, 1.14, 2.06, 2.03, 2.48, 3.42, 3.52]}}, "r²SCAN": {"distance_along_it_angstrom": [0.0, 1.81, 3.5, 5.37, 7.56, 9.84, 11.06], "uncorrected_energy_eV": [0.0, 1.46, 1.57, 0.59, 0.49, -0.05, -0.08], "lengths_angstrom": {"Ge91–H194": [1.51, 1.77, 2.58, 3.25, 3.22, 3.16, 2.88], "Ge91–F195": [3.15, 2.98, 2.48, 1.75, 1.74, 1.74, 1.74], "H194–H196": [2.16, 0.88, 0.75, 0.74, 0.73, 0.74, 0.74], "F195–H196": [0.99, 1.4, 2.12, 2.09, 2.25, 2.76, 3.57]}}}, "hydrogen's_vibrations_in_r²SCAN": {"moving_atoms_with_all_others_held": ["H194", "H196"], "harmonic_modes_per_cm": {"start": [590, 728, 902, 1086, 2210, 2599], "top": [305, 431, 457, 534, 670, 4320], "end": [274, 312, 382, 455, 489, 4373]}, "note": "The top's unstable mode needs atoms that are held here, so it isn't among these, and the top's zero-point term keeps a mode too many.", "zero_point_energy_to_add_eV": {"barrier": {"H": -0.087, "D": -0.061}, "reverse_barrier": {"H": 0.027, "D": 0.019}, "reaction_energy": {"H": -0.113, "D": -0.08}}}, "rates": {"about": "Estimates as (kT/h) exp(−barrier/kT), with any zero-point term above, and with no entropy or tunnelling. They are for atoms that already lie as at that end, so the supply of a reactant isn't in them. A barrier under 0.15 eV has none, nor has a path with no top between its ends, or an end that is held or that lies over a dip. The isotope ratio is from the harmonic partition functions of the modes above. An error of 0.1 eV is a factor of 18 at 125 °C, and of 6 at 400 °C.", "forward at 125 °C": {"log10_per_second": {"HSE06": -8.0, "HISS": -10.7, "r²SCAN": -5.9, "r²SCAN+rVV10": -5.6, "RPBE": -3.1}, "spread_in_decades": 7.6, "rate_over_that_with_D_for_every_moving_H": 1.3}, "forward at 400 °C": {"log10_per_second": {"HSE06": 0.8, "HISS": -0.8, "r²SCAN": 2.0, "r²SCAN+rVV10": 2.2, "RPBE": 3.7}, "spread_in_decades": 4.5, "rate_over_that_with_D_for_every_moving_H": 1.0}, "reverse at 125 °C": {"log10_per_second": {"HSE06": -8.8, "HISS": -11.5, "r²SCAN": -8.3, "r²SCAN+rVV10": -8.2, "RPBE": -5.5}, "spread_in_decades": 6.0, "rate_over_that_with_D_for_every_moving_H": 0.9}, "reverse at 400 °C": {"log10_per_second": {"HSE06": 0.3, "HISS": -1.3, "r²SCAN": 0.6, "r²SCAN+rVV10": 0.7, "RPBE": 2.2}, "spread_in_decades": 3.5, "rate_over_that_with_D_for_every_moving_H": 1.0}}, "electrons_in_HSE06": {"gap of Ge, eV": 0.67, "start": {"iao_charges": {"H194": -0.05, "F195": -0.54, "H196": 0.43, "Ge91": 0.63}}, "top": {"iao_charges": {"H194": 0.02, "F195": -0.58, "H196": 0.03, "Ge91": 0.82}, "localised orbitals over the valence edge of Ge": [{"eV": 1.15, "spin": "both", "filling": 0.0, "largest_shares": {"Ge91": 0.16, "Ge88": 0.06, "Ge81": 0.04, "Ge80": 0.03}}]}, "end": {"iao_charges": {"H194": 0.02, "F195": -0.51, "H196": -0.02, "Ge91": 0.99}}}, "ends_in_HSE06": {"start": [{"atom": "H194", "bonds_angstrom": {"Ge91": 1.509}}, {"atom": "F195", "bonds_angstrom": {"H196": 0.979}}, {"atom": "H196", "bonds_angstrom": {"F195": 0.979}}, {"atom": "Ge91", "bonds_angstrom": {"H194": 1.509, "O165": 1.759, "Ge81": 2.436, "Ge88": 2.449}, "bond_angles_degrees": [102.0, 104.8, 107.1, 110.3, 114.9, 116.4]}], "end": [{"atom": "H194", "bonds_angstrom": {"H196": 0.744}}, {"atom": "F195", "bonds_angstrom": {"Ge91": 1.733}}, {"atom": "H196", "bonds_angstrom": {"H194": 0.744}}, {"atom": "Ge91", "bonds_angstrom": {"F195": 1.733, "O165": 1.743, "Ge81": 2.419, "Ge88": 2.471}, "bond_angles_degrees": [97.4, 102.5, 108.9, 109.4, 113.6, 122.0]}]}, "near_atoms_in_HSE06_angstrom": {"start": {"H196": [1.88, 0.92, -0.44], "H194": [-0.2, 0.39, -0.65], "F195": [2.25, 0.07, -0.77], "Ge91": [-0.63, -0.08, -2.02], "O148": [0.67, -1.56, 1.65], "O145": [1.48, 2.26, -0.26], "O156": [-1.26, 2.25, 0.51], "O165": [-1.88, -1.26, -1.62], "Ge126": [0.35, 2.77, 1.01], "O187": [-2.16, -1.44, 1.25], "Ge117": [-0.88, -1.46, 2.43], "Ge115": [2.1, -2.41, 1.18], "O147": [0.68, 2.28, 2.64], "O158": [1.99, -2.92, -0.48], "Ge90": [2.78, -2.37, -1.96], "O144": [3.42, -1.3, 1.38], "Ge81": [1.05, -1.24, -3.34], "Ge88": [-1.77, 1.61, -3.37], "Ge92": [2.38, 3.16, -1.65], "Ge122": [-2.77, 3.11, 0.78], "Ge94": [-3.03, -2.48, -2.13], "Ge127": [-3.6, -2.35, 0.94], "O170": [4.23, -1.44, -1.5], "O185": [-3.98, 2.15, 1.55], "O150": [-3.53, 3.46, -0.74], "Ge84": [3.66, 1.63, -3.23], "O164": [-5.04, -1.37, 0.74], "Ge95": [5.06, 0.05, -2.0], "O181": [-5.57, 1.03, -0.7], "Ge85": [-4.67, -1.17, -3.37], "Ge121": [-5.57, 1.84, 0.85]}, "top, those over 0.1 Å from the start": {"H196": [0.0, 0.0, 0.0], "H194": [-0.72, 0.21, 0.05], "F195": [1.61, -0.44, -1.21], "Ge91": [-0.53, -0.18, -2.36], "O148": [0.65, -1.62, 1.81], "O145": [1.4, 2.19, -0.35], "O156": [-1.32, 2.32, 0.43], "O165": [-1.74, -1.23, -1.69], "O147": [0.61, 2.22, 2.56], "Ge90": [2.58, -2.04, -1.8], "Ge81": [1.1, -1.38, -3.67], "Ge88": [-1.78, 1.73, -3.32], "O170": [4.13, -1.26, -1.41], "O150": [-3.59, 3.57, -0.72]}, "end, those over 0.1 Å from the start": {"H196": [-3.43, 0.58, -0.76], "H194": [-2.82, 0.36, -0.4], "F195": [0.04, 0.05, -0.48], "Ge91": [-0.57, -0.17, -2.09], "O148": [0.66, -1.61, 1.8], "O145": [1.54, 2.15, -0.34], "O156": [-1.28, 2.25, 0.38], "O165": [-1.68, -1.47, -1.74], "Ge126": [0.37, 2.64, 0.87], "O147": [0.62, 2.17, 2.53], "O144": [3.35, -1.2, 1.36], "Ge81": [1.11, -1.27, -3.43], "O170": [3.94, -1.14, -1.38], "O181": [-5.68, 1.13, -0.69]}}, "other_routes_in_r²SCAN": ["Its top lies 0.21 eV over the given one's."], "run_times": ["r²SCAN relaxation in our DFT code (193 atoms): 119 s on 16 vCPUs (AMD EPYC).", "r²SCAN single point with a search for lower states in our DFT code, 5 runs (193 to 195 atoms): 159 to 398 s each on 16 vCPUs (AMD EPYC, Intel Xeon).", "sketches of the reaction's routes from a model of springs: 6 s on 2 vCPUs (Intel Xeon).", "searches for saddles and their ends with a learned potential, and not DFT (195 atoms): 129 s on one shared H100.", "r²SCAN single point in our DFT code, 2 runs (195 atoms): 72 to 141 s each on 16 vCPUs (Intel Xeon).", "r²SCAN relaxation of a reaction's end in our DFT code, 5 runs (193 to 195 atoms): 124 to 178 s each on 16 vCPUs (AMD EPYC 9R45, Intel Xeon, Intel Xeon 6975P-C).", "r²SCAN elastic band in our DFT code, 2 runs (195 atoms): 951 to 1,188 s each on 32 vCPUs (AMD EPYC 9755, Intel Xeon).", "HSE06 relaxation in our DFT code (193 atoms): 317 s on 32 vCPUs (AMD EPYC).", "HSE06 single point with a search for lower states in our DFT code (193 atoms): 48 s on one H200.", "HSE06 relaxation of a reaction's end in our DFT code, 3 runs (193 to 195 atoms): 192 to 566 s each on 32 vCPUs (AMD EPYC, Intel Xeon).", "HSE06 elastic band in our DFT code (195 atoms): 178 s on one H100.", "HSE06 single point with a search for lower states in our DFT code, 3 runs (195 atoms): 918 to 1,641 s each on 32 vCPUs (AMD EPYC, AMD EPYC 9755).", "HSE06 single point with a search for lower states in our DFT code (193 atoms): 43 s on one H100.", "HISS single point with a search for lower states in our DFT code, 3 runs (195 atoms): 1,112 to 2,347 s each on 32 vCPUs (Intel Xeon).", "HISS single point with a search for lower states in our DFT code (193 atoms): 60 s on one H200.", "HISS single point with a search for lower states in our DFT code (193 atoms): 58 s on one H100.", "RPBE single point with a search for lower states in our DFT code, 5 runs (193 to 195 atoms): 150 to 438 s each on 16 vCPUs (AMD EPYC, Intel Xeon).", "r²SCAN+rVV10 single point with a search for lower states in our DFT code, 5 runs (193 to 195 atoms): 140 to 342 s each on 16 vCPUs (AMD EPYC, AMD EPYC 9755, Intel Xeon).", "r²SCAN displacements of hydrogen in our DFT code, 3 runs (195 atoms): 682 to 1,041 s each on 16 vCPUs (AMD EPYC 9755, Intel Xeon)."]}